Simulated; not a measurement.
{"formula": "MnN2F2", "space_group": "C2/m", "property": "effective masses", "method": {"name": "r²SCAN+rVV10 without spin–orbit coupling or phonons, as the bare bands' conductivity masses, averaged over each edge's carriers at 300 K", "program": "The DFT code and BoltzTraP2 26.3.1", "known_error": "We have no test on magnets or on bands as narrow as its holes', whose masses depend strongly on the functional, and whose real carriers often hop as small polarons."}, "notes": ["The layers lie in the ab plane.", "A carrier's mass is the harmonic mean over directions.", "The distance to the next band is the least at one k-point, among the states within 0.1 eV of the edge.", "A density-of-states mass is that of one band with both spins which would hold as many carriers.", "The moments are held in their order, which a real crystal may have lost at 300 K. Another order, even of nearly the same energy, can halve or double a heavy mass.", "Values are capped at 50 mₑ. A heavier mass is only rough, and the interpolation's noise can make it far too light.", "Coordinates of k are in the reciprocal axes of the conventional cell.", "The remaining notes are on the crystal's structure and ground state.", "Without a U, the gap in r²SCAN+rVV10 of a compound with moments on an open d shell can be several times too narrow.", "r²SCAN+rVV10 can choose the wrong magnetic order, or give one to a crystal that really has none."], "caution": "Some of these results are doubtful; see the notes after them.", "values": {"electron_mass_mₑ": 2.9, "electron_masses_by_direction_mₑ": {"along b": 1.4, "along a": 3.2, "normal to the ab plane": 26}, "electron_mass_within_layers_mₑ": 2.0, "electron_density_of_states_mass_mₑ": 5.2, "effective_density_of_conduction_states_at_300_K_per_cm3": 2.9e+20, "conduction_bottom_at": "zone-boundary point k = (0.5, 0.5, −0.5)", "distance_to_the_next_conduction_band_of_its_spin_eV": 0.74, "distance_to_the_conduction_bottom_of_the_other_spin_eV": 0.01, "hole_mass_mₑ": 4.6, "hole_masses_by_direction_mₑ": {"along b": 3.0, "along a": 3.1, "normal to the ab plane": "over 50"}, "hole_mass_within_layers_mₑ": 3.1, "hole_density_of_states_mass_mₑ": 6.0, "effective_density_of_valence_states_at_300_K_per_cm3": 3.7e+20, "valence_top_at": "zone-boundary point k = (0, 0, 0.5)", "distance_to_the_next_valence_band_of_its_spin_eV": 0.0, "distance_to_the_valence_top_of_the_other_spin_eV": "over 3"}, "structure": {"cell": {"a": 5.784, "b": 3.336, "c": 7.535, "beta": 93.8}, "sites": [["Mn", "2a", 0, 0, 0], ["N", "4i", 0.0194, 0, 0.43], ["F", "4i", 0.3229, 0, 0.8776]], "relaxed_in": "r²SCAN+rVV10", "starting_structure": "a calculated one from the Alexandria database"}, "ground_state": {"method": "r²SCAN+rVV10", "program": "dft", "energy_above_hull_meV_per_atom": 70, "magnetic_order": "ferromagnetic", "kind_of_order_is_decided_in_this_method": false}, "notes_on_the_results": {"notes": ["Holes, whose edge lies at the zone-boundary point k = (0, 0, 0.5): 3.05 mₑ along b, 3.15 along a and 27000 normal to the ab plane, with a harmonic mean of 4.65. Within the layers the mass runs from 3.05 mₑ along b to 3.15 along a, with a harmonic mean of 3.10. Their density-of-states mass, that of one band with both spins which would hold as many carriers as all their valleys do, is 6.04 mₑ. At the edge's own wavevector, the next band of its spin lies 0.01 eV lower. Among the states within 0.1 eV of the edge, that vertical distance falls to zero. The other spin's edge lies about 3.87 eV lower.", "The gap of these bands, 2.86 eV, is well under HSE06's, 5.03, so their edges may be other states than the real ones, or have other shapes.", "The remaining notes are on the crystal's structure and ground state.", "The magnetic order is undecided, since the lowest states are too close to rank with confidence."]}, "run_times": {"this_property": ["r²SCAN+rVV10 single point with band energies, 5 runs (5 atoms, 484 k-points, spin-polarised): from 8 s (bands at 199 k-points) to 10 s (bands at 320 k-points) on 16 vCPUs (AMD EPYC), summing to 44 s.", "r²SCAN+rVV10 single point with band energies (5 atoms, 484 k-points, bands at 1 k-point, spin-polarised): 13 s on 4 vCPUs (AMD EPYC).", "BoltzTraP2, band interpolation and Boltzmann transport (5 atoms, 4 bands, 624 irreducible k-points): 30 s on 4 vCPUs (AMD EPYC).", "Together these used 15 vCPU-minutes."]}}